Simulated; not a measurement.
{"formula": "WMoTeSeS2", "space_group": "P3m1", "property": "phonon spectrum", "method": {"name": "harmonic phonons by finite displacements in r²SCAN+rVV10", "program": "The DFT code for the forces and phonopy 4.13 for the interpolation, with our own scripts for the force constants and sums", "known_error": "In our tests on crystals that r²SCAN makes metals without moments, the entropy at 298 K was typically 2% from the measured one and at worst 13% too low (13 crystals), the highest optical frequency at Γ, without any longitudinal shift, typically 4% and at worst 14% (14), and the zone's boundary wasn't tested."}, "notes": ["The force constants are from frozen waves at 4 distinct wavevectors, on a superlattice that is at least 6 Å across. The softest waves were calculated again with more k-points.", "The electrons are smeared by 0.15 eV, which weakens any anomaly that comes from the Fermi surface.", "The sums over the modes are given whether or not the crystal survives to each temperature, and leave out anharmonicity, thermal expansion and the electrons' part.", "The k-points can move a metal's low modes far: in our tests a denser mesh raised one by half in one metal, and made a large imaginary one real in another.", "An instability that the Fermi surface causes between the calculated wavevectors could be missed, as could a weak one to a uniform strain.", "The Debye temperature is that of a Debye spectrum with the same mean frequency, and can lie far from the usual one, which rests on the sound waves.", "The dispersion's lines are in the reciprocal axes of the conventional cell, and run from Γ up to the wave that doubles the primitive cell. A point with * is interpolated, which is least sure for the lowest branches, and can make a real mode imaginary. On a superlattice under 10 Å across, a low mode with * can be off by half or more, as one was in our test of HfVGe.", "The values leave out spin–orbit coupling."], "caution": "Some of these results are doubtful; see the notes after them.", "values": {"has_imaginary_modes": null, "highest_frequency_cm-1": 450, "optical_frequencies_at_gamma_cm-1": [16, 16, 20, 20, 27, 27, 27, 34, 46, 123, 123, 170, 170, 182, 198, 198, 246, 252, 273, 273, 283, 283, 288, 288, 336, 336, 356, 362, 362, 401, 412, 418, 450], "frequencies_at_zone_boundary_cm-1": {"A": [8, 8, 11, 11, 14, 18, 22, 22, 26, 26, 38, 45, 123, 123, 170, 170, 182, 198, 198, 246, 252, 273, 273, 283, 283, 288, 288, 336, 336, 356, 362, 362, 400, 413, 418, 450], "M": [72, 86, 111, 123, 126, 134, 140, 147, 149, 162, 163, 164, 171, 186, 198, 203, 208, 216, 217, 225, 230, 284, 288, 298, 300, 303, 312, 318, 326, 337, 337, 347, 351, 360, 390, 397], "L": [72, 86, 111, 123, 126, 134, 140, 147, 149, 162, 163, 164, 171, 186, 198, 203, 208, 216, 217, 225, 230, 284, 288, 298, 300, 303, 312, 318, 326, 337, 337, 347, 351, 360, 390, 397]}, "dispersion_cm-1": {"(ζ, 0, 0)": {"ζ = 0": [0, 0, 0, 16, 16, 20, 20, 27, 27, 27, 34, 46, 123, 123, 170, 170, 183, 198, 198, 246, 252, 273, 273, 283, 283, 289, 289, 336, 336, 356, 362, 362, 401, 412, 418, 450], "ζ = 1/4*": [61, 77, 77, 78, 85, 85, 86, 99, 101, 120, 122, 136, 152, 162, 171, 178, 196, 200, 216, 225, 237, 280, 287, 293, 298, 299, 310, 328, 330, 342, 348, 352, 383, 398, 405, 408], "ζ = 1/2": [72, 86, 111, 123, 126, 134, 140, 147, 149, 162, 163, 164, 171, 186, 198, 203, 208, 216, 217, 225, 230, 284, 288, 298, 300, 303, 312, 318, 326, 337, 337, 347, 351, 360, 390, 397]}, "(ζ, ζ, 0)": {"ζ = 0": [0, 0, 0, 16, 16, 20, 20, 27, 27, 27, 34, 46, 123, 123, 170, 170, 183, 198, 198, 246, 252, 273, 273, 283, 283, 289, 289, 336, 336, 356, 362, 362, 401, 412, 418, 450], "ζ = 1/3*": [67, 119, 127, 140, 145, 155, 159, 161, 163, 165, 173, 176, 180, 199, 203, 207, 210, 212, 213, 219, 224, 282, 293, 299, 301, 304, 311, 315, 319, 324, 338, 340, 340, 349, 387, 394], "ζ = 1/2": [72, 86, 111, 123, 126, 134, 140, 147, 149, 162, 163, 164, 171, 186, 198, 203, 208, 216, 217, 225, 230, 284, 288, 298, 300, 303, 312, 318, 326, 337, 337, 347, 351, 360, 390, 397]}, "(0, 0, ζ)": {"ζ = 0": [0, 0, 0, 16, 16, 20, 20, 27, 27, 27, 34, 46, 123, 123, 170, 170, 183, 198, 198, 246, 252, 273, 273, 283, 283, 289, 289, 336, 336, 356, 362, 362, 401, 412, 418, 450], "ζ = 1/4*": [5, 5, 8, 14, 14, 21, 21, 23, 27, 27, 36, 46, 123, 123, 170, 170, 182, 198, 198, 246, 252, 273, 273, 283, 283, 289, 289, 336, 336, 356, 362, 362, 400, 412, 418, 450], "ζ = 1/2": [8, 8, 11, 11, 14, 18, 22, 22, 26, 26, 38, 45, 123, 123, 170, 170, 182, 198, 198, 246, 252, 273, 273, 283, 283, 288, 288, 336, 336, 356, 362, 362, 400, 413, 418, 450]}}, "density_of_states": {"bin_width_cm-1": 25, "percent_of_modes": [0, 2, 5, 5, 7, 9, 10, 7, 11, 3, 0, 11, 10, 10, 4, 5, 2, 0]}, "mean_frequency_cm-1": 226, "mean_frequency_by_element_cm-1": {"W": 157, "Mo": 229, "Te": 155, "Se": 192, "S": 312}, "debye_temperature_of_the_mean_frequency_K": 434, "widest_gap_cm-1": 21, "branch_groups": [{"branches": 21, "range_cm-1": [0, 252], "kinetic_energy_percent": {"Te": 29, "W": 26, "Se": 23, "Mo": 15}}, {"branches": 15, "range_cm-1": [273, 450], "kinetic_energy_percent": {"S": 70, "Mo": 20}}], "zero_point_energy_meV_per_atom": 42.1, "vibrational_free_energy_meV_per_atom": {"50 K": 42, "100 K": 39, "200 K": 25, "298 K": 1, "600 K": -113, "1000 K": -323}, "vibrational_entropy_J_per_K_mol_atoms": {"50 K": 2.3, "100 K": 7.9, "200 K": 19.0, "298 K": 27.4, "600 K": 43.8, "1000 K": 56.3}, "isochoric_heat_capacity_J_per_K_mol_atoms": {"50 K": 4.7, "100 K": 12.0, "200 K": 19.7, "298 K": 22.3, "600 K": 24.2, "1000 K": 24.7}, "isochoric_specific_heat_at_298_K_J_per_g_K": 0.243, "mean_on_site_force_constant_N_per_m": {"W": 342, "Mo": 355, "Te": 201, "Se": 192, "S": 196}, "rms_displacement_along_one_axis_at_298_K_Å": null, "rms_displacement_along_one_axis_at_0_K_Å": null, "rms_displacement_by_axis_at_298_K_Å": null}, "structure": {"cell": {"a": 3.288, "c": 26.155}, "sites": [["W", "1a", 0, 0, 0], ["W", "1b", "1/3", "2/3", 0.2579], ["Mo", "1a", 0, 0, 0.5145], ["Mo", "1b", "1/3", "2/3", 0.7569], ["Te", "1a", 0, 0, 0.1851], ["Te", "1a", 0, 0, 0.3308], ["Se", "1a", 0, 0, 0.6933], ["Se", "1a", 0, 0, 0.8204], ["S", "1b", "1/3", "2/3", 0.0583], ["S", "1b", "1/3", "2/3", 0.4564], ["S", "1b", "1/3", "2/3", 0.5726], ["S", "1b", "1/3", "2/3", 0.9417]], "relaxed_in": "r²SCAN+rVV10", "starting_structure": "a calculated one from the Alexandria database"}, "ground_state": {"method": "r²SCAN+rVV10", "program": "dft", "energy_above_hull_meV_per_atom": 94, "magnetic_order": "none"}, "notes_on_the_results": {"notes": ["The zone's boundary is listed only where a wave doubles the cell. The softest mode there has 45% of its kinetic energy on W and 40% on Te, and moves the atoms mostly perpendicular to c.", "A mode at Γ or on the zone's boundary is too soft, beside the calculation's noise, to be sure of its frequency or that it's real, so the displacements are unsettled and may be far off, and the sums at 50 to 200 K are less sure than the rest.", "It's calculated as a metal, without LO–TO splitting, so if the real crystal has a gap, the top of each band of modes may be too low.", "The remaining notes are on the crystal's structure and ground state.", "The crystal's relaxation moved far from the starting structure.", "Another structure of this formula, one from the Materials Project in space group P3m1 too but with its atoms arranged differently, lies 35 meV per atom below the crystal.", "The ground state's bands, in r²SCAN+rVV10, touch or overlap only slightly, and that functional can close a real gap.", "Spin–orbit coupling takes the ground state's density of states at the Fermi level from 0.06 to 0.08 per eV per atom."]}, "run_times": {"this_property": ["r²SCAN+rVV10 single point, 98 runs: from 16 s (12 atoms, 384 k-points) to 2.6 min (24 atoms, 324 k-points) on 16 vCPUs, summing to 1.8 h.", "phonopy, phonon spectrum and thermal properties from given force constants (12 atoms): 1 s on 4 vCPUs (Intel Xeon).", "phonopy, phonon density of states from given force constants (12 atoms): 1 s on 4 vCPUs (Intel Xeon).", "phonopy, phonon dispersion from given force constants (12 atoms): 1 s on 4 vCPUs (Intel Xeon).", "Together these used 28 vCPU-hours."]}}